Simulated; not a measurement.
{"formula": "BaSr2AlO4F", "space_group": "I4/mcm", "property": "spin–orbit splittings at the band edges", "method": {"name": "r²SCAN with spin–orbit coupling", "program": "dft", "known_error": "In our tests on 11 semiconductors with no atom heavier than tellurium, r²SCAN's split-off energies were typically 5% under the measured ones (in Carrier and Wei, arXiv:cond-mat/0403409), while its gaps are usually too narrow, and its spin splittings have had only one test against measurement (Sakano et al., arXiv:1205.3005)."}, "notes": ["The bands, and so the gap, were made self-consistent with spin–orbit coupling, with no atom moved.", "The crystal has an inversion, which with time reversal keeps every level twofold, so no band's spins are split.", "Coordinates of k are in the reciprocal axes of the conventional cell.", "The remaining notes are on the crystal's structure and ground state.", "The gap in r²SCAN is typically 20 to 30% too narrow, by our tests."], "structure": {"cell": {"a": 6.901, "c": 11.207}, "sites": [["Ba", "4a", 0, 0, 0.25], ["Sr", "8h", 0.1688, 0.6688, 0], ["Al", "4b", 0, 0.5, 0.25], ["O", "16l", 0.1384, 0.6384, 0.3535], ["F", "4c", 0, 0, 0]], "relaxed_in": "r²SCAN", "starting_structure": "a calculated one from the Materials Cloud three-dimensional crystals database, as copied in the data set Massive Atomic Diversity"}, "values": {"r²SCAN_gap_without_the_coupling_eV": 5.18, "r²SCAN_gap_with_the_coupling_eV": 5.18, "valence_top_at": "zone-boundary point k = (0.5, 0.5, 0)", "conduction_bottom_at": "zone-boundary point k = (0.5, 0.5, 0)", "valence_spin_splitting_meV": 0, "valence_spin_splitting_coefficient_α_eV_Å": 0, "conduction_spin_splitting_meV": 0, "conduction_spin_splitting_coefficient_α_eV_Å": 0}, "ground_state": {"method": "r²SCAN", "program": "dft", "energy_above_hull_meV_per_atom": 0, "magnetic_order": "none"}, "notes_on_the_results": {"notes": ["Without the coupling, neither edge is a threefold level that lies clear of the other bands, so no split-off energy is given."]}, "run_times": {"this_property": ["r²SCAN+SOC single point with band energies (18 atoms, 32 k-points, with a search for the band edges): 99 s on 16 vCPUs (Intel Xeon)."]}}